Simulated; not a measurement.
{"formula": "Sr2CrTaO6", "space_group": "Fm-3m", "property": "effective masses", "method": {"name": "r²SCAN+U without spin–orbit coupling or phonons, as the bare bands' conductivity masses, averaged over each edge's carriers at 300 K", "program": "The DFT code and BoltzTraP2 26.3.1", "known_error": "We have no test on magnets, whose masses depend strongly on the functional and the U."}, "notes": ["The distance to the next band is the least at one k-point, among the states within 0.1 eV of the edge.", "The masses are averaged over magnetic domains.", "The moments are held in their order, which a real crystal may have lost at 300 K. Another order, even of nearly the same energy, can halve or double a heavy mass.", "These masses can depend strongly on the U, and with the same U two codes differed by a quarter in one of our tests. Real carriers in such a crystal may hop as small polarons, which are left out.", "The remaining notes are on the crystal's structure and ground state.", "In our tests on oxides, the gap in r²SCAN with a U missed measured ones by 0.5 eV on average, and was about as often too wide as too narrow.", "r²SCAN+U can choose the wrong magnetic order, or give one to a crystal that really has none."], "values": {"electron_mass_mₑ": 0.66, "electron_density_of_states_mass_mₑ": 1.7, "effective_density_of_conduction_states_at_300_K_per_cm3": 5.8e+19, "distance_to_the_next_conduction_band_of_its_spin_eV": 0.44, "hole_mass_mₑ": 2.5, "hole_density_of_states_mass_mₑ": 4.1, "effective_density_of_valence_states_at_300_K_per_cm3": 2.1e+20, "distance_to_the_next_valence_band_of_its_spin_eV": 0.3}, "structure": {"cell": {"a": 7.895}, "sites": [["Sr", "8c", 0.25, 0.25, 0.25], ["Cr", "4a", 0, 0, 0], ["Ta", "4b", 0.5, 0.5, 0.5], ["O", "24e", 0.25, 0, 0]], "relaxed_in": "r²SCAN+U (U = 1 eV on Cr)", "starting_structure": "a calculated one from the Materials Project"}, "ground_state": {"method": "r²SCAN+U", "program": "dft", "energy_above_hull_meV_per_atom": 0, "magnetic_order": "antiferromagnetic"}, "notes_on_the_results": {"notes": ["The magnetic cell is twice as large as the crystal's primitive cell. That folds the bands, so the next band can be the same one, brought from another wavevector."]}, "run_times": {"this_property": ["r²SCAN+U single point with band energies, 7 runs (20 atoms, 216 k-points, spin-polarised): from 11 s (bands at 1 k-point) to 67 s (bands at 169 k-points) on 16 vCPUs, summing to 4.1 min.", "BoltzTraP2, band interpolation and Boltzmann transport (20 atoms, 8 bands, 486 irreducible k-points): 11 s on 4 vCPUs (Intel Xeon).", "Together these used 66 vCPU-minutes."]}}